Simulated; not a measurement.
{"formula": "Mo3Ir5", "space_group": "Amm2", "property": "Bader charges", "method": {"name": "r²SCAN, with Bader's analysis of the density", "program": "our DFT code", "known_error": "In our tests on over 100 crystals, our DFT code's and VASP's mean charges of an element differed by 0.01 e in the median, and by about 0.3 e at most, in perchlorates, where our DFT code's match a calculation with all the electrons."}, "notes": ["Sites are numbered by element in the order of the structure's list, and are given only where an element's atoms differ by 0.05 e or more.", "A Bader charge is not an oxidation state: in a salt it's usually smaller, and in an alloy it also counts how the atoms share the space.", "Our own script averages the atoms' charges, and gives any maximum of the density on a bond between two like atoms of a non-metal or metalloid to those atoms.", "Electrons between the atoms, as in an electride, count as an atom's unless the density has a maximum there.", "The values leave out spin–orbit coupling."], "structure": {"cell": {"a": 4.4, "b": 5.498, "c": 9.62}, "sites": [["Mo", "2a", 0, 0, 0], ["Mo", "2a", 0, 0, 0.4964], ["Mo", "2b", 0.5, 0, 0.6659], ["Ir", "2b", 0.5, 0, 0.1656], ["Ir", "4d", 0, 0.2468, 0.2449], ["Ir", "4e", 0.5, 0.2475, 0.914]], "relaxed_in": "r²SCAN", "starting_structure": "a calculated one, made by putting other elements into a structure from the Materials Project or the Crystallography Open Database and relaxing it with the learned potential PET-OMat"}, "values": {"mean_charges_e": {"Mo": 0.96, "Ir": -0.57}, "charges_of_unlike_sites_e": {"Mo1": 1.03, "Mo2": 0.83, "Mo3": 1.01, "Ir1": -0.38, "Ir2": -0.61, "Ir3": -0.64}, "mean_basin_volumes_Å3": {"Mo": 12.2, "Ir": 15.9}}, "ground_state": {"method": "r²SCAN", "program": "our DFT code", "energy_above_hull_meV_per_atom": 3, "magnetic_order": "none"}, "run_times": {"this_property": ["Our DFT code, r²SCAN single point with Bader charges (8 atoms, 768 k-points): 33 s on 4 vCPUs (AMD EPYC)."]}}